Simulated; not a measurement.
{"formula": "Tl4AgNp3S8", "space_group": "R-3m", "property": "magnetic ordering temperature, exchange couplings and magnons", "method": {"name": "r²SCAN linear response, with a classical Monte Carlo", "program": "The DFT code and UppASD 6.0.2", "known_error": "Our tests had too few crystals with such spins to give its error."}, "notes": ["These values belong to the calculated collinear order, which may well not be the real one, and another order would have others.", "The spins are turned slightly, with all the electrons free to relax, and the energy is mapped on E = −Σ J e·e over pairs of unit vectors, so a positive J favours parallel spins.", "The response is on a k-mesh of 245 points, with 172 empty bands and a smearing of 0.1 eV.", "The Curie–Weiss temperature is much rougher than an ordering temperature, and can have the wrong sign where couplings compete.", "With the same couplings, quantum spins S would have mean-field and Curie–Weiss temperatures (S + 1)/S times as large as these classical ones.", "The remaining notes are on the crystal's structure and ground state.", "A partly filled 5f shell has several states in r²SCAN, and a calculation can end in one that is up to 0.1 eV per atom above the lowest, with another gap and another ranking of the magnetic orders.", "The ground state's moments on neptunium are the spins alone, without the orbital moments that spin–orbit coupling brings. The real moments on neptunium, and their order, may be quite different, or they may vanish.", "r²SCAN puts the filled 5f levels of neptunium too high and the empty ones too low, so the real gap may be much wider than r²SCAN's.", "r²SCAN+rVV10 can choose the wrong magnetic order, or give one to a crystal that really has none."], "caution": "Some of these results are doubtful; see the notes after them.", "values": {"curie_temperature_K": null}, "structure": {"cell": {"a": 8.018, "c": 22.293}, "sites": [["Tl", "3a", 0, 0, 0], ["Tl", "9e", 0.5, 0, 0], ["Ag", "3b", 0, 0, 0.5], ["Np", "9d", 0.5, 0, 0.5], ["S", "6c", 0, 0, 0.2345], ["S", "18h", 0.1612, 0.8388, 0.0997]], "relaxed_in": "r²SCAN+rVV10", "starting_structure": "a calculated one from the Alexandria database"}, "ground_state": {"method": "r²SCAN+rVV10", "program": "dft", "energy_above_hull_meV_per_atom": 53, "magnetic_order": "ferromagnetic", "kind_of_order_is_decided_in_this_method": false}, "notes_on_the_results": {"notes": ["Because of the f moments of Np, none of the figures below is given as a value.", "In this calculation it is an insulator, with a gap of 0.11 eV. That is judged on a k-mesh, between whose points so narrow a gap may close. Its spins are Np 3.33 μB, with what they induce around them. Spin–orbit coupling is left out, and the functional describes the f moments of Np badly, so what follows may be far from the truth.", "The chief couplings in meV, each with the first atom's number of such neighbours: Np–Np +10.2 (2.67 at 4.01 Å), +3.4 (1.33 at 4.01 Å), +0.22 (2.67 at 7.78 Å), −0.11 (1.33 at 7.78 Å), +0.9 (1.33 at 8.02 Å), +0.2 (4.67 at 8.02 Å).", "All of one atom's couplings add up to: Np +34.3 meV. The model fades them out between 7 and 14 Å, and each sum is of the faded ones, though the chief couplings are given whole. Pairs that the crystal's symmetry relates have different couplings in this order, which no Heisenberg model on a rigid lattice would give. One cause may be that the order strains the cell, so that the pairs' lengths differ from those listed by up to 0.04 Å. The couplings are therefore averaged for all but the magnons, and then add up to: Np +34.3 meV.", "In the model this order is stable against every small turn, so no spiral, canting or other order lies lower.", "In a classical Monte Carlo (UppASD) it orders at 69 K, against 133 K in mean field. In one direction its order has next to no stiffness, since its layers or chains are hardly coupled or since couplings cancel, and a lone layer or chain of such spins never quite orders. So the Monte Carlo's figure is only an estimate: the temperature at which the order spreads across the finite sample that was simulated, or across one of its layers. Whether and where the real crystal orders would depend on its anisotropy and on quantum fluctuations, which are left out. The Curie–Weiss temperature is +131 K for these classical spins.", "Magnons, by UppASD's linear spin-wave theory without anisotropy: their band is 36 meV wide, and the stiffness D of ħω = Dq² is 34 meV Å², the geometric mean of three principal values that run from 4.6 to 120. That is an exchange stiffness A of 0.33 pJ/m.", "The remaining notes are on the crystal's structure and ground state.", "The magnetic order is undecided, since no other order was obtained on this structure.", "A distortion to a lower symmetry strains the crystal by up to 0.5% and shifts atoms by up to 0.06 Å, which is averaged out in the structure that is given."]}, "run_times": {"this_property": ["r²SCAN single point (16 atoms, 36 k-points, spin-polarised, light settings): 2.5 min on 4 vCPUs (Intel Xeon).", "r²SCAN single point with exchange couplings (16 atoms, 245 k-points, spin-polarised): 36 min on 32 vCPUs (Intel Xeon).", "UppASD, classical Heisenberg Monte Carlo temperature scan with the model's ground state and spin waves (3 spins and 114 couplings per cell, supercells of some thousands of spins): 35 s on 16 vCPUs (AMD EPYC).", "Together these used 19 vCPU-hours."]}}